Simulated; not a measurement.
{"title": "Selective deposition: binding and first reactions of AlMe₃ [trimethylaluminium] on bare Co(0001)", "notation": "A star marks what is bound to the surface. Me is methyl.", "series": [{"series": "Selective deposition: AlMe₃ [trimethylaluminium] on each surface", "what_changes": "the surface"}, {"series": "Selective deposition: each precursor on bare Co(0001)", "what_changes": "the precursor"}], "method": {"slab": "The slab was cut from the bulk crystal, with 4 atomic layers. The lowest 2 are held at the bulk's places. For this record DFT relaxed all but the 32 held atoms of the slab's 64 (Co₆₄), in a periodic cell of 9.85 by 9.85 Å at 120° (0.84 nm²) that is 25 Å high.", "dft": "Plane-wave PAW DFT in our DFT code, with a cutoff of 510 eV (around which the plane waves fade out), a 3×3 mesh of k-points shifted from Γ by 0.5 and 0.5 of a step, Gaussian smearing of 0.2 eV and a dipole correction. Each gas is one molecule in a box, at the same cutoff. Structures were converged on r²SCAN+rVV10's own forces, to 0.03 eV/Å unless a doubt says otherwise, by our optimiser, in which a learned potential only chooses the next point. Each energy is then a single point with a search for lower electronic states, magnetic ones included. That search keeps the slab's magnetic order.", "search_for_poses": "Poses of the whole molecule were proposed by the learned potential PET-MAD-S 1.6.0, the learned potential PET-OMat-S 1.0.0 and another learned potential, from 320 starts and by brief heating. DFT relaxed 6 of the lowest. The bound state is the lowest that stayed whole, of those and of the reactions' own starts, and a lower one may exist.", "search_for_reactions": "The sorts of reaction were chosen by rule, from the molecule's groups and the face's sites. Each was searched with the potential PET-OMat (PET-OMat-S 1.0, learned from PBE with spin), with D3(BJ) added, from many docked starts at a few sites of each kind and from the lowest poses, by climbing from half-made bonds and by driving them. DFT followed the likeliest paths of the likeliest sorts, going by their tops and by how firmly their products are held. A product is its own path's, and a lower one may lie at another site. No barrier was searched for between the gas, the bound state and a path's own start. A lower path, or another reaction altogether, may exist.", "states": "All of these are r²SCAN+rVV10's, unless a key names another method. An atom's number is its place in the cell, and a bonded neighbour is any atom within about 1.3 times the sum of the covalent radii, which at a saddle can be a mere contact. Energies count from the surface before the step, with any arriving gas far away. An imaginary wavenumber is from DFT's curvature along a direction that the optimiser's model gave, so its size is a lower limit. Bader's charges are left out where their basins were doubtful, and on a slab with covalent bonds between like atoms, where their signs can mislead. Löwdin's are on another scale, and are too positive by the electrons that their orbitals miss, as their mean shows. Atoms' moments are Hirshfeld's. Where a molecule has no bound empty level, its LUMO is a state of its box. A d band's centre is taken from 10 eV below the Fermi level to 5 eV above. The dipole is the whole cell's, and is positive where its positive end is on top. Positions are those of the molecule and the atoms that hold it, with the vacuum along +z."}, "known_errors": ["This method's transition states missed our check against measurements: r²SCAN+rVV10 put 18 of 19, mostly of small molecules on silicon and metals, lower against the gas than experiments do, and was off by 0.38 eV on average (76% of their mean size, or 3.7 decades in a rate at 250 °C), and rev-vdW-DF2 by 0.30 eV (59%). A second check judged r²SCAN+rVV10's mean errors by pass marks that we fixed beforehand. Its measurements are mostly of small molecules, and its desorptions mostly of weakly bound ones, near 200 K. The 55 free-energy barriers to desorption from metals were 22% off, mostly too high, which passes, but is no better than guessing one value for all (rev-vdW-DF2 was 30% off, mostly too low, and misses). Without Au and Ag r²SCAN+rVV10's error is 32%, which would miss. The 31 on bare oxides and graphite were 18% off, which passes (rev-vdW-DF2 was 29% off, and misses). The 20 prefactors of desorption were 1.5 decades off, mostly too high, which only just passes, but is no better than guessing one value for all. The 16 free-energy barriers to a first reaction on metals were 26% off, mostly too low, which misses (rev-vdW-DF2 was 26% off, mostly too low, and misses). The 14 free-energy barriers to a layer's decomposition on metals were 51% off, mostly too high, which misses, and is no better than guessing one value for all (rev-vdW-DF2 was 50% off, and misses). The worst was four times too high, in a perfect layer that left its fragments no free site, and 3 more layers gave no value. The 10 chances that a precursor reacts at a collision were 4.2 decades off, too high in 8, which misses, and is no better than guessing one value for all (rev-vdW-DF2 was 4.0 decades off, too high in 8, and misses). About half of those references are our estimates from the dose that saturates a face, whereas the calculation is for its best site. The 12 chances that H₂ or CH₄ reacts at a collision with a metal were 1.6 decades off, too high in 12, which passes (rev-vdW-DF2 was 1.0 decades off, too high in 10, and passes). The 43 full layers' densities were 27% off, which misses. On metals the outcome was right for 42 of 43 molecules that react on heating, and 18 of 27 that leave whole, which misses. Another 5 of its slowest cases hadn't ended. No rate was checked for a precursor of Mo, Ru or Hf, on a native oxide, or for any precursor on a layer.", "In r²SCAN+rVV10, 39 bound states moved by 0.02 eV on average (1% of the binding), and by 0.2 eV at most. The tops of 34 fastest reactions moved by 0.11 eV (11% of the barrier): four were lower by 0.1 to 0.5 eV, and three were higher, the worst by 0.8 and 1.2 eV. Once a slower reaction's top fell by 0.5 eV, which made it the fastest. Both searches share their potentials and their rules for sites, so they can miss the same path.", "Four cases with cobalt's spin, three of them on its oxide, were repeated in VASP as r²SCAN+rVV10 single points. Of their 14 energies, 12 agree within 0.03 eV (by 1% of their mean size, on average). The other two are 0.4 and 1.1 eV higher in VASP (32% and 24%), which kept another spin in the first, and probably another electronic state in the second. Two repeats on the metal didn't finish.", "Outside the rates, energies are electronic ones, extrapolated to no smearing, with no zero-point, thermal or entropy terms and no spin–orbit coupling. They hold for this slab and coverage, and the slab's size wasn't varied for this case.", "The face is one ideal slab, without steps, defects or impurities other than any that its description names, and it carries one such molecule in each cell.", "These are calculated steps on ideal slabs, and no forecast of whether or where a film grows, even where the methods agree. A rule that we built on such steps called 22 of 50 published cases of selective deposition rightly (44%), where always saying “no selectivity” gets 25."], "doubts": ["Some of these results are doubtful; see the notes after them."], "binding": {"value": {"quantity": "adsorption energy, which is negative where it binds. With its sign turned it's the barrier to desorption, if none lies in the way of adsorption", "eV": {"r²SCAN+rVV10": -1.56, "optB88-vdW": -1.27, "rev-vdW-DF2": -1.35, "RPBE": -0.06}}, "relaxed_poses_above_the_lowest_in_r²SCAN+rVV10_eV": "0.00 (it reacted), 0.39 (it reacted), 0.83, 0.84 (it reacted), 1.03, 1.03. These are the relaxations' own energies, before any search for a lower magnetic state.", "held_by": "3 bonds between its Al and the face's Co and 2 bonds between its C and the face's Co", "shortest_distances_Å": {"its Al to the face's Co": 2.45, "its C to the face's Co": 2.11}, "its_most_stretched_bond": "Al–C, by 27%", "states": {"the surface alone": {"bonded_neighbours_Å": {"Co49": "9 Co at 2.39 to 2.46", "Co64": "9 Co at 2.39 to 2.46"}, "bader_charges_e": {"Co49": -0.02, "Co64": -0.02}, "loewdin_charges_e": {"Co49": 0.24, "Co64": 0.24, "mean of all atoms": 0.24}, "moments_muB": {"cell": 114.57, "Co49": 1.8, "Co64": 1.8}, "work_function_eV": 5.11, "d_band_centres_from_the_fermi_level_eV": {"Co49": -1.72, "Co64": -1.72}, "cell's_moment_by_method_muB": {"r²SCAN+rVV10": 114.6, "rev-vdW-DF2": 106.6, "optB88-vdW": 106.2, "RPBE": 107.5}, "dipole_e_Å": 0.02}, "the free molecule": {"bonded_neighbours_Å": {"Al65": "C66 1.95, C70 1.95, C74 1.95"}, "bader_charges_e": {"Al65": 2.35}, "loewdin_charges_e": {"Al65": 1.21, "mean of all atoms": 0.03}, "homo_lumo_gap_eV": {"r²SCAN+rVV10": 5.74}}, "the bound molecule": {"bonded_neighbours_Å": {"Co49": "C66 2.11, 9 Co at 2.41 to 2.54, Al65 2.45", "Co64": "9 Co at 2.36 to 2.52, Al65 2.53", "Al65": "C74 1.95, C70 2.01, C66 2.47, Co49 2.45, Co64 2.53, Co52 2.55"}, "loewdin_charges_e": {"Co49": 0.34, "Co64": 0.25, "Al65": 0.42, "mean of all atoms": 0.2}, "moments_muB": {"cell": 114.27, "Co49": 1.5, "Co64": 1.67, "Al65": -0.07}, "work_function_eV": 4.42, "dipole_e_Å": 0.34}}, "vibrations": {"method": "r²SCAN+rVV10, harmonic, with imaginary wavenumbers written as negative", "moving_atoms": "C3H9Al", "zero_point_energy_less_the_reactants_eV": 0.0, "wavenumbers_per_cm": [3092, 3080, 3066, 3034, 3000, 2999, 2917, 2881, 2544, 1472, 1440, 1432, 1404, 1388, 1352, 1302, 1197, 1190, 754, 692, 661, 647, 627, 594, 533, 500, 363, 293, 243, 220, 209, 161, 152, 120, 116, 88, 82, 54, 52]}, "positions_Å": "Co49 1.22 0.77 12.10; Co52 2.47 -1.44 12.14; Co54 2.46 2.84 12.07; Co64 -0.02 -1.42 11.96; Al65 1.06 -0.63 14.10; C66 1.70 1.75 13.90; H67 0.79 2.11 14.41; H68 2.35 2.68 13.89; H69 2.29 1.19 14.64; C70 2.76 -1.57 14.64; H71 3.29 -0.87 15.29; H72 3.54 -2.02 14.00; H73 2.37 -2.40 15.25; C74 -0.17 -0.42 15.61; H75 0.36 -0.12 16.52; H76 -0.95 0.32 15.40; H77 -0.67 -1.37 15.81"}, "reactions": [{"sort": "scission of its Al–Me bond", "equation": "AlMe₃ → AlMe₂* + Me*", "reacting_bonds": {"where_the_path's_search_began": "over one Co atom", "bonds_to_break": ["Al65–C66"], "pairs_that_the_search_drew_together": ["Al65–Co52", "C66–Co52"]}, "outcome": "No barrier was found along this path. DFT followed it downhill to the reacted state. It starts 0.51 eV below the reactants apart, with the gas's nearest atom 3.4 Å from one of the surface's.", "values": [{"quantity": "reaction energy with all the products on the surface, from the reactants apart", "eV": {"r²SCAN+rVV10": -1.92, "optB88-vdW": -1.55, "rev-vdW-DF2": -1.63, "RPBE": -0.38}}], "states": [{"state": "the path's start", "is": "no minimum, but the point from which DFT's free relaxation began, as the potential's search placed it", "energy_eV": -0.51, "lengths_Å": {"Al65–C66": 1.96, "Al65–Co52": 3.98, "C66–Co52": 3.82}}, {"state": "the path's end", "is": "a minimum", "energy_eV": -1.92, "lengths_Å": {"Al65–C66": 4.59, "Al65–Co52": 3.74, "C66–Co52": 2.17}, "bonded_neighbours_Å": {"Co52": "C66 2.17, 9 Co at 2.42 to 2.51", "Al65": "C74 1.96, C70 2.00, Co59 2.45, Co63 2.57, Co64 2.62", "C66": "H67 1.11, H68 1.11, H69 1.11, Co56 2.15, Co53 2.16, Co52 2.17"}, "bader_charges_e": {"Co52": 0.13, "Al65": 2.12, "C66": -0.48, "sum over the atoms from the gas": 0.22}, "moments_muB": {"cell": 114.51, "Co52": 1.77, "Al65": -0.08, "C66": 0.02}, "work_function_eV": 4.44, "dipole_e_Å": 0.33, "other_bonds_since_the_reactants": "Co53–C66, Co56–C66, Co59–Al65, Co63–Al65 and Co64–Al65 formed"}], "positions_Å": {"the path's end": "Co52 -2.47 7.13 12.05; Co53 -1.23 9.26 12.05; Co56 0.01 7.11 12.05; Co59 -6.18 4.97 11.95; Co63 -3.69 4.98 12.13; Co64 -4.93 7.12 11.98; Al65 -5.21 5.61 14.11; C66 -1.21 7.83 13.67; H67 -2.08 7.32 14.11; H68 -1.20 8.85 14.11; H69 -0.31 7.32 14.09; C70 -3.50 4.83 14.79; H71 -3.10 5.58 15.49; H72 -2.65 4.49 14.18; H73 -3.81 3.95 15.37; C74 -6.36 6.27 15.55; H75 -6.12 5.80 16.51; H76 -6.23 7.35 15.66; H77 -7.42 6.09 15.34"}}], "other_sorts_that_were_searched": [{"sort": "scission of one of its C–H bonds", "equation": "AlMe₃ → C₃H₈Al* + H*, by C–H scission", "outcome": "The potential ranked it behind those above, so DFT didn't follow it."}], "rates": {"about": "Rates are by transition-state theory, from each named method's energies on r²SCAN+rVV10's structures, with a value for each temperature. The spread is the range of the methods' logarithms. rev-vdW-DF2 and optB88-vdW are close kin, so their agreement shows little. Gases are ideal, with their translation, rigid rotation, symmetry number and spin. Calculated vibrations are r²SCAN+rVV10's harmonic ones, of the whole molecule and of the surface's light atoms that it engages. A small imaginary one counts as real, and any under 50 cm⁻¹ is raised to that. Every site is taken to cover 0.2 nm², to match the calculated one, to ignore its neighbours and to trap each molecule that strikes it while it's empty. Desorption follows from that by detailed balance. “At once” marks a constant over kT/h, about 10¹³ s⁻¹, where this theory fails and no spread is given. A reaction's rate is how fast an unreacted site is converted for good, if that were its only reaction. A product can fall back until its by-product leaves, or until a further step uses it up, which is assumed to take a second. Only the time that a site spends unreacted is counted, so a rate can exceed that step's. A reaction with no barrier, whose product lies below the bound molecule, is taken straight from the gas, with no wait as that molecule, so its rate is an upper limit. The rate includes the wait for a molecule, so it can't exceed the collisions, and methods that all reach that limit may still differ on the barrier. Tunnelling, other conformers and a weakly bound molecule's free gliding are left out, so the spread isn't the whole error. These are single steps on an ideal face, and not rates of growth.", "celsius": [150, 250, 350, 450], "gas_pressure_Pa": 10, "log10_collisions_with_a_site_per_second": [4.5, 4.4, 4.4, 4.4], "the_whole_molecule": {"vibrations": "calculated", "entropy_of_adsorption_J_per_mol_K_at_250_C_and_1_bar": -185, "desorption": {"log10_prefactor_per_second_at_250_C": 17.9, "arrhenius_activation_energy_eV_at_250_C": {"r²SCAN+rVV10": 1.51, "rev-vdW-DF2": 1.3, "optB88-vdW": 1.22}, "log10_rate_constant_per_second": {"r²SCAN+rVV10": [-0.1, 3.3, 5.6, 7.3], "rev-vdW-DF2": [2.4, 5.4, 7.4, 8.8], "optB88-vdW": [3.3, 6.1, 8.0, 9.3], "spread": [3.4, 2.8, 2.4, 2.0]}}, "log10_share_of_sites_taken_if_it_did_not_react": {"r²SCAN+rVV10": [0.0, 0.0, -1.3, -2.9], "rev-vdW-DF2": [0.0, -1.0, -3.0, -4.4], "optB88-vdW": [0.0, -1.7, -3.6, -4.9], "spread": [0.0, 1.7, 2.3, 2.0]}}, "reactions": [{"equation": "AlMe₃ → AlMe₂* + Me*", "note": "No barrier was found on the path to its product. By r²SCAN+rVV10 at 350 °C its product mostly falls back, so its rate rests on the assumed further step, and would be higher if that is quicker, as when its parts move apart on the metal or one of them desorbs.", "vibrations": "calculated", "log10_rate_of_first_reaching_its_product_per_site_per_second": {"r²SCAN+rVV10": [4.5, 4.4, 4.4, 4.4], "rev-vdW-DF2": [4.5, 4.4, 4.4, 4.4], "optB88-vdW": [4.5, 4.4, 4.4, 4.4], "spread": [0.0, 0.0, 0.0, 0.0]}, "log10_rate_per_site_per_second": {"r²SCAN+rVV10": [4.5, 4.3, 2.1, 0.0], "rev-vdW-DF2": [4.5, 2.2, -0.3, -2.1], "optB88-vdW": [4.4, 1.4, -0.9, -2.6], "spread": [0.1, 2.9, 3.0, 2.6]}}]}, "notes_on_the_results": {"doubts": ["The bound molecule has a bond far longer than in the gas (Al–C, by 27%), so it's only loosely called whole.", "The search for poses also met a reacted state (AlMe₃ → AlCH₃* + CH₃* + CH₃*) at about -2.4 eV in r²SCAN+rVV10, below the bound molecule and every product on the surface that is given. No path to it is given, so the molecule may be held more firmly than these values and rates suggest."]}, "run_times": ["placing of the adsorbate's starts, by geometry alone: 3 s on 4 vCPUs (Intel Xeon).", "relaxations with a learned potential, and not DFT (77 atoms): 34 s on one shared H100.", "search for poses with the learned potential PET-MAD-S 1.6.0 and D3 (77 atoms): 1,004 s on 16 vCPUs (Intel Xeon).", "search for poses with the learned potential PET-OMat-S 1.0.0 and D3 (77 atoms): 613 s on 16 vCPUs (Intel Xeon).", "r²SCAN+rVV10 relaxation in our DFT code, with the learned potential PET-OMat choosing the steps, 8 runs (64 to 77 atoms): 393 to 1,212 s each on 16 vCPUs (AMD EPYC).", "r²SCAN+rVV10 single point in our DFT code, with a search for lower electronic states, 5 runs (64 to 77 atoms): 295 to 2,362 s each on 16 vCPUs (AMD EPYC, Intel Xeon).", "r²SCAN+rVV10 relaxation of a molecule in our DFT code, with the learned potential PET-MAD choosing the steps (13 atoms): 24 s on 8 vCPUs (AMD EPYC).", "r²SCAN+rVV10 single point of a molecule in our DFT code, with a search for lower electronic states (13 atoms): 30 s on 8 vCPUs (AMD EPYC).", "search for the step's paths with the learned potential PET-OMat and D3(BJ), 2 runs (77 atoms): 909 to 1,458 s each on 32 vCPUs (AMD EPYC, Intel Xeon).", "r²SCAN+rVV10 search for saddles and their ends in our DFT code, with the learned potential PET-OMat choosing the steps (77 atoms): 906 s on 32 vCPUs (AMD EPYC).", "anneals by molecular dynamics, and relaxations with a learned potential, and not DFT (77 atoms): 25 s on one shared H100.", "rev-vdW-DF2 single point of a molecule in our DFT code, with a search for lower electronic states (13 atoms): 16 s on 8 vCPUs (AMD EPYC).", "optB88-vdW single point of a molecule in our DFT code, with a search for lower electronic states (13 atoms): 21 s on 8 vCPUs (AMD EPYC).", "RPBE single point of a molecule in our DFT code, with a search for lower electronic states (13 atoms): 23 s on 8 vCPUs (Intel Xeon).", "rev-vdW-DF2 single point in our DFT code, with a search for lower electronic states, 3 runs (64 to 77 atoms): 156 to 209 s each on 16 vCPUs (AMD EPYC, Intel Xeon).", "optB88-vdW single point in our DFT code, with a search for lower electronic states, 3 runs (64 to 77 atoms): 125 to 234 s each on 16 vCPUs (AMD EPYC, Intel Xeon).", "RPBE single point in our DFT code, with a search for lower electronic states, 3 runs (64 to 77 atoms): 110 to 233 s each on 16 vCPUs (AMD EPYC, Intel Xeon).", "r²SCAN+rVV10 force constants by finite differences in our DFT code, 6 runs (77 atoms): 1,338 to 4,271 s each on 16 vCPUs (AMD EPYC, Intel Xeon).", "r²SCAN+rVV10 force constants by finite differences in our DFT code (13 atoms): 351 s on 8 vCPUs (AMD EPYC)."]}